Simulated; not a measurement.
{"material": "amorphous In₀.₆Si₀.₄O₁.₇ on 4H-SiC", "family": "amorphous insulators on GaN and silicon carbide", "design": {"channel": "4H-SiC", "host": "In", "guest": "Si", "share": 0.4, "nitrogen": 0}, "what": "one cell of amorphous In₀.₆Si₀.₄O₁.₇", "formula": "In26O73Si17", "method": "Quenched from the melt with the learned potential PET-MAD, which also gave the vibrations, and relaxed with its cell in r²SCAN (our DFT code). The gap with vibrations is from one snapshot, so its difference from the gap at rest is noisy. A gap is at Γ. It passes over one filled level for every 20 anions, and up to as many empty ones that are spread over fewer than ten atoms. The optical permittivity is from r²SCAN in VASP.", "check_against_measurements": {"summary": "Barriers for holes were compared with 18 photoemission values from three groups, mostly of simple oxides on GaN. A change of insulator within one group's values was 0.63 eV off, against 1.03 eV for predicting no change, but among the metal oxides alone it was hardly better than predicting no change. Barriers for electrons failed the same check (1.6 eV off, no better than no change), and oxynitrides, the interface's own dipole and the other properties are unchecked.", "properties": {"barrier for holes": {"bar": "missed, with an error in a change of 0.63 eV, where 0.5 was allowed and predicting no change gives 1.03", "least_change_taken_as_resolved": "0.65 eV"}}, "failed": {"barrier for electrons": "an error in a change of 1.63 eV, against a bar of 0.50 and 1.60 for predicting no change"}}, "known_limit": "Against 12 measured cases on GaN and SiC, ten of this method's conduction edges were within about 0.8 eV, as often high as low. MgO's was about 3 eV too low, and that of an oxide of Al and Ti 1.5 eV too high. So a change in the barrier for electrons between insulators was no better than predicting none.", "caveats": ["By our own rule, a cell is partly crystallised if its cations' strongest Bragg peak is over half a perfect crystal's. Glassy ones have 0.15 to 0.4 of it, and some lie between.", "The hybrid's gaps of these glasses can miss those of real films by about 2 eV either way. Silica's is 9.9 eV against a measured 8.9 (Afanas'ev and Stesmans, 2000), and MgO's barriers on GaN are 2.3 eV for holes and 0.1 for electrons, against a measured 1.2 and 2.8 (Supardan and colleagues, 2019)."], "quench_ps": 13.8, "partly_crystallised": false, "density_g_cm3": 4.821, "optical_permittivity_zz": 3.266, "gap_ev": {"r2scan": 2.411, "hse06": 3.505, "dielectric_dependent_pbe0": 4.785, "dielectric_dependent_pbe0_with_vibrations": 4.685}, "cations": {"In": {"anions_around": 5.308, "median_bond_angstrom": 2.152}, "Si": {"anions_around": 4.0, "median_bond_angstrom": 1.629}}, "largest_force_left_ev_angstrom": 0.043, "structure_from_learned_potential": {"lattice_angstrom": [[11.717, 0.0, 0.0], [0.0, 11.717, 0.0], [0.0, 0.0, 11.717]], "sites_fractional": [["O", 0.4662, 0.5091, 0.9362], ["In", 0.5181, 0.7954, 0.2856], ["O", 0.4851, 0.093, 0.1285], ["O", 0.8659, 0.3539, 0.1408], ["In", 0.7553, 0.6315, 0.2385], ["O", 0.8504, 0.7816, 0.1749], ["Si", 0.8308, 0.6915, 0.4994], ["Si", 0.7041, 0.0448, 0.689], ["Si", 0.2987, 0.6683, 0.655], ["O", 0.3434, 0.3214, 0.5548], ["O", 0.9238, 0.9572, 0.0348], ["In", 0.722, 0.2518, 0.8613], ["O", 0.1698, 0.1563, 0.7138], ["Si", 0.5405, 0.1962, 0.0484], ["O", 0.7161, 0.9012, 0.0295], ["Si", 0.3452, 0.4463, 0.2472], ["In", 0.5269, 0.2917, 0.5311], ["In", 0.0958, 0.9728, 0.0775], ["O", 0.8953, 0.5718, 0.5318], ["Si", 0.6097, 0.8278, 0.9803], ["O", 0.9103, 0.5852, 0.2985], ["O", 0.6295, 0.9133, 0.3376], ["O", 0.5097, 0.9153, 0.9412], ["O", 0.8678, 0.7614, 0.9463], ["O", 0.8358, 0.4079, 0.6659], ["Si", 0.7454, 0.3153, 0.1976], ["O", 0.1376, 0.8839, 0.9036], ["O", 0.6445, 0.2699, 0.1135], ["Si", 0.9148, 0.4357, 0.5544], ["O", 0.1272, 0.2112, 0.5003], ["O", 0.707, 0.5643, 0.0832], ["Si", 0.7607, 0.4949, 0.7424], ["O", 0.2948, 0.0766, 0.5522], ["O", 0.4747, 0.3926, 0.2686], ["O", 0.2943, 0.4847, 0.3655], ["O", 0.291, 0.3992, 0.8095], ["O", 0.2376, 0.6969, 0.7797], ["In", 0.4831, 0.487, 0.7656], ["Si", 0.3506, 0.0707, 0.4251], ["O", 0.7307, 0.4272, 0.8611], ["O", 0.519, 0.3248, 0.7087], ["In", 0.1949, 0.385, 0.4688], ["In", 0.053, 0.1752, 0.3453], ["O", 0.3112, 0.7718, 0.9862], ["In", 0.922, 0.9512, 0.555], ["In", 0.3214, 0.1781, 0.1603], ["Si", 0.8072, 0.2244, 0.4261], ["O", 0.6848, 0.209, 0.4876], ["O", 0.2249, 0.5627, 0.6063], ["O", 0.2639, 0.0422, 0.0532], ["O", 0.7514, 0.9904, 0.5685], ["In", 0.78, 0.7894, 0.7785], ["O", 0.3676, 0.5489, 0.1504], ["O", 0.7237, 0.6642, 0.4135], ["In", 0.5903, 0.6377, 0.5468], ["In", 0.0136, 0.4653, 0.2173], ["O", 0.4245, 0.2746, 0.0321], ["O", 0.9725, 0.5583, 0.0512], ["O", 0.4949, 0.9017, 0.6008], ["O", 0.831, 0.6065, 0.7838], ["In", 0.917, 0.0409, 0.8637], ["In", 0.2402, 0.6952, 0.135], ["O", 0.1947, 0.5512, 0.9895], ["In", 0.5326, 0.5918, 0.0715], ["In", 0.4843, 0.9829, 0.7701], ["O", 0.0575, 0.1252, 0.1799], ["O", 0.0258, 0.4702, 0.8523], ["O", 0.8673, 0.348, 0.4577], ["O", 0.1163, 0.834, 0.1821], ["O", 0.8511, 0.181, 0.9548], ["O", 0.7809, 0.2181, 0.2891], ["Si", 0.2493, 0.8081, 0.8667], ["O", 0.0496, 0.4165, 0.5846], ["In", 0.3464, 0.2512, 0.7179], ["In", 0.3962, 0.9247, 0.0754], ["O", 0.2716, 0.118, 0.3221], ["O", 0.128, 0.6075, 0.2362], ["O", 0.3631, 0.8142, 0.2077], ["O", 0.9215, 0.7902, 0.4547], ["O", 0.9035, 0.1233, 0.4417], ["In", 0.9814, 0.2283, 0.0556], ["O", 0.9069, 0.9158, 0.7369], ["In", 0.321, 0.4205, 0.9949], ["In", 0.6031, 0.019, 0.4699], ["O", 0.3764, 0.932, 0.4144], ["In", 0.2186, 0.051, 0.8568], ["O", 0.4727, 0.1381, 0.4317], ["In", 0.8246, 0.5866, 0.9593], ["O", 0.5804, 0.1001, 0.6568], ["O", 0.2952, 0.7818, 0.5754], ["O", 0.5674, 0.6004, 0.2659], ["O", 0.7516, 0.737, 0.6062], ["Si", 0.5743, 0.4711, 0.3233], ["O", 0.696, 0.4228, 0.2755], ["O", 0.6415, 0.5332, 0.683], ["Si", 0.1619, 0.1073, 0.5844], ["O", 0.4333, 0.6286, 0.6683], ["O", 0.275, 0.351, 0.1738], ["O", 0.6423, 0.7304, 0.8892], ["O", 0.5932, 0.1596, 0.9278], ["Si", 0.0708, 0.49, 0.9808], ["O", 0.4754, 0.7359, 0.4525], ["O", 0.5672, 0.4669, 0.4613], ["In", 0.0049, 0.7353, 0.2744], ["O", 0.0861, 0.3698, 0.0507], ["O", 0.5583, 0.7653, 0.0971], ["In", 0.1437, 0.4753, 0.731], ["O", 0.0781, 0.3503, 0.3303], ["O", 0.6718, 0.9416, 0.7768], ["O", 0.0866, 0.9964, 0.5586], ["Si", 0.8423, 0.8479, 0.0519], ["O", 0.7936, 0.1363, 0.7421], ["O", 0.3785, 0.1198, 0.8239], ["Si", 0.4057, 0.8403, 0.517], ["O", 0.0689, 0.1066, 0.9369], ["O", 0.3222, 0.9027, 0.796]]}, "structure_after_r2scan": {"lattice_angstrom": [[11.979, -0.052, 0.015], [-0.052, 11.272, -0.18], [0.015, -0.18, 11.816]], "sites_fractional": [["O", 0.4616, 0.5141, 0.9373], ["In", 0.5041, 0.798, 0.2869], ["O", 0.4861, 0.0868, 0.1239], ["O", 0.8638, 0.3504, 0.1515], ["In", 0.7533, 0.6427, 0.2379], ["O", 0.8492, 0.7952, 0.1732], ["Si", 0.8349, 0.6903, 0.4945], ["Si", 0.7054, 0.043, 0.6893], ["Si", 0.3001, 0.6563, 0.6546], ["O", 0.3463, 0.3197, 0.5507], ["O", 0.9224, 0.9743, 0.0348], ["In", 0.72, 0.2508, 0.8658], ["O", 0.1711, 0.1553, 0.7106], ["Si", 0.5411, 0.194, 0.0472], ["O", 0.7146, 0.9095, 0.0294], ["Si", 0.3455, 0.4473, 0.2463], ["In", 0.5258, 0.2969, 0.5311], ["In", 0.097, 0.9743, 0.0689], ["O", 0.9034, 0.5727, 0.5292], ["Si", 0.6126, 0.8283, 0.9788], ["O", 0.9047, 0.5929, 0.2953], ["O", 0.6279, 0.9039, 0.3412], ["O", 0.5122, 0.9098, 0.9328], ["O", 0.8683, 0.7714, 0.946], ["O", 0.8314, 0.4054, 0.6605], ["Si", 0.7438, 0.3093, 0.2012], ["O", 0.1368, 0.8807, 0.8974], ["O", 0.648, 0.2642, 0.112], ["Si", 0.9162, 0.4329, 0.5552], ["O", 0.1338, 0.2107, 0.498], ["O", 0.7077, 0.5657, 0.0838], ["Si", 0.7621, 0.4974, 0.7391], ["O", 0.2932, 0.0694, 0.5494], ["O", 0.4719, 0.3907, 0.2669], ["O", 0.2978, 0.4902, 0.3646], ["O", 0.2763, 0.3909, 0.8193], ["O", 0.235, 0.6851, 0.7767], ["In", 0.5014, 0.4994, 0.773], ["Si", 0.3536, 0.0663, 0.4259], ["O", 0.7236, 0.4329, 0.856], ["O", 0.5158, 0.3307, 0.7072], ["In", 0.2008, 0.3946, 0.474], ["In", 0.0492, 0.1794, 0.35], ["O", 0.3057, 0.7678, 0.9834], ["In", 0.9203, 0.9564, 0.5521], ["In", 0.3275, 0.174, 0.1621], ["Si", 0.8038, 0.2195, 0.4243], ["O", 0.6844, 0.2081, 0.4874], ["O", 0.2274, 0.5428, 0.6077], ["O", 0.2657, 0.0416, 0.0473], ["O", 0.7514, 0.9876, 0.5682], ["In", 0.7866, 0.7907, 0.778], ["O", 0.3685, 0.5503, 0.1501], ["O", 0.7265, 0.6583, 0.4141], ["In", 0.5981, 0.6454, 0.5444], ["In", 0.012, 0.4675, 0.2252], ["O", 0.4316, 0.2795, 0.0374], ["O", 0.9686, 0.569, 0.0545], ["O", 0.4927, 0.8924, 0.6058], ["O", 0.8386, 0.6075, 0.784], ["In", 0.924, 0.0494, 0.8577], ["In", 0.2346, 0.6942, 0.1361], ["O", 0.1896, 0.5533, 0.9989], ["In", 0.5354, 0.5882, 0.0758], ["In", 0.4855, 0.984, 0.7711], ["O", 0.056, 0.1246, 0.185], ["O", 0.0242, 0.4664, 0.8618], ["O", 0.8676, 0.3466, 0.4533], ["O", 0.1126, 0.8362, 0.1731], ["O", 0.8569, 0.1935, 0.9482], ["O", 0.7742, 0.2071, 0.2893], ["Si", 0.2474, 0.8026, 0.8645], ["O", 0.0445, 0.4112, 0.5923], ["In", 0.3463, 0.2566, 0.7133], ["In", 0.3967, 0.9175, 0.0642], ["O", 0.2828, 0.1127, 0.321], ["O", 0.125, 0.6127, 0.2446], ["O", 0.3583, 0.8165, 0.2028], ["O", 0.9196, 0.7943, 0.4475], ["O", 0.9009, 0.1182, 0.4397], ["In", 0.9766, 0.2245, 0.0643], ["O", 0.9109, 0.9201, 0.7323], ["In", 0.3188, 0.4208, 0.9944], ["In", 0.6059, 0.0179, 0.4732], ["O", 0.3805, 0.9216, 0.4165], ["In", 0.2208, 0.0544, 0.8536], ["O", 0.4743, 0.1343, 0.4378], ["In", 0.8244, 0.5911, 0.9608], ["O", 0.5837, 0.0983, 0.6595], ["O", 0.2944, 0.7704, 0.5738], ["O", 0.5676, 0.6036, 0.2639], ["O", 0.7602, 0.7385, 0.6038], ["Si", 0.572, 0.4713, 0.3217], ["O", 0.6912, 0.4203, 0.2772], ["O", 0.6474, 0.5422, 0.6807], ["Si", 0.1637, 0.1038, 0.5809], ["O", 0.4324, 0.6257, 0.6703], ["O", 0.2736, 0.3487, 0.1723], ["O", 0.6511, 0.7229, 0.8919], ["O", 0.5907, 0.1555, 0.9251], ["Si", 0.0657, 0.4932, 0.9898], ["O", 0.4741, 0.7244, 0.4519], ["O", 0.5654, 0.4691, 0.4587], ["In", 0.0014, 0.7446, 0.2705], ["O", 0.0767, 0.3744, 0.0651], ["O", 0.5547, 0.7716, 0.0938], ["In", 0.1378, 0.4673, 0.7385], ["O", 0.079, 0.3593, 0.3419], ["O", 0.6752, 0.9377, 0.7755], ["O", 0.0847, 0.9918, 0.5535], ["Si", 0.8404, 0.862, 0.0522], ["O", 0.7932, 0.1402, 0.7413], ["O", 0.3778, 0.1242, 0.8196], ["Si", 0.4051, 0.8302, 0.5201], ["O", 0.0732, 0.1131, 0.9363], ["O", 0.3231, 0.8983, 0.7977]]}, "run_times": ["r²SCAN and HSE06 on the channel's crystal in our DFT code (8 atoms): 8 s on 16 vCPUs (Intel Xeon).", "melt, quench and vibrations of the glass with PET-MAD, 6 runs (116 atoms): 1,939 to 2,180 s each on 4 vCPUs (AMD EPYC).", "r²SCAN relaxation of the glass in our DFT code, 6 runs (116 atoms): 152 to 757 s each on 16 vCPUs (AMD EPYC, Intel Xeon).", "levels of the glass in our DFT code, once with HSE06 and twice with dielectric-dependent PBE0, 6 runs (116 atoms): 244 to 493 s each on 16 vCPUs (AMD EPYC, Intel Xeon).", "melt and quench of the insulator on the channel with PET-MAD, 10 runs (288 atoms): 584 to 1,911 s each on 16 vCPUs (AMD EPYC, Intel Xeon).", "r²SCAN relaxation of the stack in our DFT code, 10 runs (384 atoms): 197 to 562 s each on 16 vCPUs (AMD EPYC, Intel Xeon)."]}